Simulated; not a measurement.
{"formula": "C4H5O2N3", "space_group": "P2_1", "property": "band gap", "method": {"name": "HSE06, without phonons or spin–orbit coupling, but for the values that name the coupling", "program": "dft", "known_error": "In our tests on crystals of molecules or rare-gas atoms, HSE06's gap was 2 to 4.6 eV narrower than our G₀W₀'s and 3.8 narrower than one measured band gap, though 0.3 above one edge of absorption."}, "notes": ["Coordinates of k are in the reciprocal axes of the conventional cell."], "caution": "The crystal's structure or ground state is in some doubt; see the notes after the results.", "structure": {"cell": {"a": 4.565, "b": 4.935, "c": 10.511, "beta": 90.55}, "sites": [["C", "2a", 0.0541, 0, 0.1235], ["C", "2a", 0.0562, 0.391, 0.6767], ["C", "2a", 0.1282, 0.5714, 0.7764], ["C", "2a", 0.3487, 0.7872, 0.775], ["H", "2a", 0.0767, 0.0819, 0.0292], ["H", "2a", 0.1336, 0.2077, 0.5084], ["H", "2a", 0.2794, 0.5582, 0.318], ["H", "2a", 0.3547, 0.48, 0.5468], ["H", "2a", 0.3842, 0.6712, 0.1203], ["O", "2a", 0.3858, 0.9211, 0.876], ["O", "2a", 0.4868, 0.8223, 0.6712], ["N", "2a", 0.1557, 0.7261, 0.2819], ["N", "2a", 0.1599, 0.3846, 0.5562], ["N", "2a", 0.2207, 0.7947, 0.1605]], "relaxed_in": "r²SCAN+rVV10", "starting_structure": "a measured one from the Crystallography Open Database"}, "values": {"band_gap_eV": 4.74, "gap_type": "direct", "valence_top_at": "zone-boundary point k = (0.5, 0, 0)", "conduction_bottom_at": "zone-boundary point k = (0.5, 0, 0)", "least_direct_gap_eV": 4.74, "band_gap_with_spin_orbit_eV": 4.74}, "ground_state": {"method": "r²SCAN+rVV10", "program": "dft", "energy_above_hull_meV_per_atom": 168, "band_gap_eV": 3.81, "magnetic_order": "none"}, "notes_on_the_results": {"notes": ["The conduction bands are as low at the zone-boundary point k = (0.5, 0, −0.5), to within 0.01 eV.", "Spin–orbit coupling doesn't change the gap in r²SCAN on this structure, and so is taken not to change HSE06's.", "The remaining notes are on the crystal's structure and ground state.", "Its volume ends 8% smaller than in the measured structure from which it began. The calculation leaves out thermal and zero-point expansion.", "Learned potentials relaxed some other structures of this formula and put them higher, and DFT didn't calculate them, so one may still be lower."]}, "run_times": {"this_property": ["HSE06 single point with band energies (28 atoms, 24 k-points, bands at 4 k-points): 17 s on 16 vCPUs (AMD EPYC).", "r²SCAN single point (28 atoms, 40 k-points): 12 s on 4 vCPUs (AMD EPYC).", "r²SCAN single point (28 atoms, 168 k-points): 10 s on 16 vCPUs (AMD EPYC).", "r²SCAN single point with band energies, 2 runs (28 atoms, 40 k-points): 9 s (bands at 45 k-points) and 14 s (bands at 103 k-points) on 16 vCPUs (AMD EPYC).", "r²SCAN+SOC single point with band energies (28 atoms, 40 k-points, with a search for the band edges over many further k-points): 38 s on 16 vCPUs (AMD EPYC).", "Together these used 24 vCPU-minutes.", "Of these, the runs added for a study of the band edges with spin–orbit coupling (methods run: r²SCAN, r²SCAN+SOC) used 20 vCPU-minutes.", "A calculation may also rest on runs that weren't added for it."]}}